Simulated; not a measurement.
{"formula": "Ba3Pt2Bi4", "space_group": "C2/m", "property": "orbital make-up of the electronic states", "method": {"name": "r²SCAN+rVV10, with Löwdin's projections of the states", "program": "our DFT code", "known_error": "In our tests on 61 crystals, our DFT code and VASP agreed within 0.05 eV on a centre and 1 point on a share nine times in ten, but another choice of orbitals often changes a share by 10 to 60% of itself, and typically moves a centre by 0.1 eV, or by 0.3 for an early metal's d and 0.7 for a metal's p."}, "notes": ["Our DFT code projects the states on free atoms' orbitals, made orthogonal by Löwdin's method, and our own script averages over energy, so counts and shares are approximate.", "A shell's centre is the mean energy of the middle 80% of its filled states, over all its element's atoms, and its marks are the means around their 10% and 90% points. Its count includes its share of the bonds, so a formally empty shell has one too.", "Energies are from the Fermi level, and states are counted down to −12 eV, or −17 for Ba 5p, Bi 6s and Bi 6p. A shell may have gaps between its marks, so its centre is a mean and needn't be a level. Weight in a distant band can pull a mark far out, and the centre too.", "Densities of states are of both spins, and are converged to about 5%, except beside narrow peaks and in dips. Those at the Fermi level are averaged over about 0.1 eV, so beside a steep edge they take in its tail.", "The rest of the states lies in shells that aren't named, such as most elements' outer s, or in no orbital, as between the atoms. Most metals' empty p shells aren't projected on, so their neighbours' counts and shares take in part of that weight.", "The empty d shell of Ba is projected on for the shares, and not for the counts.", "The d shell of Ba is wide enough to take in part of the neighbours' states, so its weight at the Fermi level can be too high.", "These states are calculated without spin–orbit coupling, which would split Ba 5p, Bi 6p and Pt 5d."], "caution": "The crystal's structure or ground state is in some doubt; see the notes after the results.", "values": {"filled_shells": {"Ba 5p": {"electrons_per_atom": 6.0, "centre_eV": -13.88, "lower_mark_eV": -14.2, "upper_mark_eV": -13.4}, "Pt 5d": {"electrons_per_atom": 9.3, "centre_eV": -2.81, "lower_mark_eV": -4.0, "upper_mark_eV": -1.5}, "Bi 6s": {"electrons_per_atom": 1.8, "centre_eV": -11.06, "lower_mark_eV": -12.5, "upper_mark_eV": -7.4}, "Bi 6p": {"electrons_per_atom": 3.9, "centre_eV": -2.64, "lower_mark_eV": -5.5, "upper_mark_eV": -0.7}}, "states_at_the_fermi_level_per_eV_per_atom": 0.24, "mean_states_per_eV_per_atom_in_ranges_from_the_fermi_level": {"−1.5 to 0 eV": 0.59, "−0.3 to 0 eV": 0.3, "0 to 0.3 eV": 0.25, "0 to 1.5 eV": 0.47}, "shares_at_the_fermi_level_percent": {"Bi 6p": 52, "Ba 5d": 23, "Pt 5d": 16, "Bi 6s": 2, "the rest": 7}, "states_at_the_fermi_level_per_eV_per_atom_of_its_element": {"Ba 5d": 0.16, "Pt 5d": 0.17, "Bi 6s": 0.013, "Bi 6p": 0.28}}, "structure": {"cell": {"a": 12.755, "b": 4.901, "c": 9.688, "beta": 98.42}, "sites": [["Ba", "2a", 0, 0, 0], ["Ba", "4i", 0.3335, 0, 0.3443], ["Pt", "4i", 0.3777, 0, 0.6913], ["Bi", "4i", 0.0479, 0, 0.3607], ["Bi", "4i", 0.3001, 0, 0.9361]], "relaxed_in": "r²SCAN+rVV10", "starting_structure": "a calculated one from the Alexandria database"}, "ground_state": {"method": "r²SCAN+rVV10", "program": "our DFT code", "energy_above_hull_meV_per_atom": 39, "magnetic_order": "none"}, "notes_on_the_results": {"notes": ["Within 1.5 eV of the Fermi level the density of states, per eV and atom and averaged over about 0.1 eV, is highest (0.91) at −1.25 eV. It stays above half of that from −2.08 to −0.73 eV, which reaches beyond those 1.5 eV. Within 1.5 eV of the Fermi level it is lowest (0.22) at +0.05 eV.", "The remaining notes are on the crystal's structure and ground state.", "Started from a learned potential's guess instead, DFT relaxes the crystal into another form, with space group C2/m and 33.39 Å³ per atom, which is 15 meV per atom lower.", "Another structure of this formula, one from Alexandria in space group C2/m too but with its atoms arranged differently, lies 15 meV per atom below the crystal."]}, "run_times": {"this_property": ["Our DFT code, r²SCAN+rVV10 single point with density of states, 2 runs (9 atoms, 256 k-points, 1,575-point k-mesh for the density of states): 59 to 70 s each on 16 vCPUs (AMD EPYC).", "Of these, the runs added for the analysis of the shells (methods run: r²SCAN+rVV10) used 19 vCPU-minutes.", "Of these, the runs added for the analysis of the Fermi level (methods run: r²SCAN+rVV10) used 16 vCPU-minutes.", "A calculation may also rest on runs that weren't added for it."]}}